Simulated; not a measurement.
{"series": "A molecule breaks one of a surface atom's bonds (the etchant: HBr; the proton's relay: none; the surface: Si(110), with one H on each top Si atom; the site: 1; the atom's end groups: Br₂; the atom's bonds to the solid: 2; the earlier steps: 1 × HBr; the kind of bond: one to the solid)", "what_changes": "the bond", "about": "These values are gathered from the members' own records, and the series may have further members that aren't given here. A pair of members is compared in the methods that have both. The methods disagree on it if two put it in opposite orders, each by more than any stated margin, and it's otherwise too close to tell if one is within that margin. Signs are counted likewise. A percentage is null where the mean size is within the margin. Agreement between methods doesn't show that they're right.", "quantities": [{"quantity": "the barrier from the lowest earlier minimum on the surface to the saddle, in eV", "methods_and_checks": ["Plane-wave PAW DFT on slabs in VASP 6.6.1, with no zero-point terms. A learned potential proposed the structures, r²SCAN+rVV10 converged them, and any other method is a single point on those. Where 17 saddles from the same search were set against experiments, mostly for small molecules on silicon and metals, r²SCAN+rVV10's energy from the gas was off by 0.38 eV on average (70% of their mean size), and too low in 16. Against seven measured activation energies of eliminations from silanes, halodisilanes and germanes in the gas, r²SCAN+rVV10 with zero-point terms was off by 0.18 eV on average (8%), and missed our mark on the changes between like reactions (0.28 eV off, or about 100% of their mean size). On those molecules ωB97M-V (7%) and CCSD(T) (5%) met our marks. The highest step of one atom's removal didn't predict the measured activation energies of eight whole etches of Si and SiO₂, and missed our mark. Three of those, all by halogens or their atoms, had a stage for which no path to a stable product was found, and the other five were off by 0.8 eV on average (about 80%). These checks, and any counts of repeated searches, are from calculations in our DFT code, another code. The quickest 26 of 28 steps that were searched afresh in both codes had the same sort of outcome, though in one a search found only a part of the path. Their r²SCAN+rVV10 barriers and other energies differed by a mean 0.018 eV (under 2%), and by at most 0.05 eV but for two reaction energies (0.13 and 0.28 eV), whose searches probably found different products. The other 2 weren't compared. RPBE has no dispersion term, so can put a state that dispersion binds, as it does a large adsorbed molecule, far too high. The methods' agreement is therefore also counted without it. A value “on a cluster” is a hybrid's on the slab, corrected to the named method on a cluster that is cut from it, and so isn't independent of that hybrid's."]}, {"quantity": "the largest rise on the whole way from the reactants to the products, any desorption included, in eV", "methods_and_checks": ["Plane-wave PAW DFT on slabs in VASP 6.6.1, with no zero-point terms. A learned potential proposed the structures, r²SCAN+rVV10 converged them, and any other method is a single point on those. Where 17 saddles from the same search were set against experiments, mostly for small molecules on silicon and metals, r²SCAN+rVV10's energy from the gas was off by 0.38 eV on average (70% of their mean size), and too low in 16. Against seven measured activation energies of eliminations from silanes, halodisilanes and germanes in the gas, r²SCAN+rVV10 with zero-point terms was off by 0.18 eV on average (8%), and missed our mark on the changes between like reactions (0.28 eV off, or about 100% of their mean size). On those molecules ωB97M-V (7%) and CCSD(T) (5%) met our marks. The highest step of one atom's removal didn't predict the measured activation energies of eight whole etches of Si and SiO₂, and missed our mark. Three of those, all by halogens or their atoms, had a stage for which no path to a stable product was found, and the other five were off by 0.8 eV on average (about 80%). These checks, and any counts of repeated searches, are from calculations in our DFT code, another code. The quickest 26 of 28 steps that were searched afresh in both codes had the same sort of outcome, though in one a search found only a part of the path. Their r²SCAN+rVV10 barriers and other energies differed by a mean 0.018 eV (under 2%), and by at most 0.05 eV but for two reaction energies (0.13 and 0.28 eV), whose searches probably found different products. The other 2 weren't compared. RPBE has no dispersion term, so can put a state that dispersion binds, as it does a large adsorbed molecule, far too high. The methods' agreement is therefore also counted without it. A value “on a cluster” is a hybrid's on the slab, corrected to the named method on a cluster that is cut from it, and so isn't independent of that hybrid's."]}, {"quantity": "the saddle's energy from the gas, in eV", "methods_and_checks": ["Plane-wave PAW DFT on slabs in VASP 6.6.1, with no zero-point terms. A learned potential proposed the structures, r²SCAN+rVV10 converged them, and any other method is a single point on those. Where 17 saddles from the same search were set against experiments, mostly for small molecules on silicon and metals, r²SCAN+rVV10's energy from the gas was off by 0.38 eV on average (70% of their mean size), and too low in 16. Against seven measured activation energies of eliminations from silanes, halodisilanes and germanes in the gas, r²SCAN+rVV10 with zero-point terms was off by 0.18 eV on average (8%), and missed our mark on the changes between like reactions (0.28 eV off, or about 100% of their mean size). On those molecules ωB97M-V (7%) and CCSD(T) (5%) met our marks. The highest step of one atom's removal didn't predict the measured activation energies of eight whole etches of Si and SiO₂, and missed our mark. Three of those, all by halogens or their atoms, had a stage for which no path to a stable product was found, and the other five were off by 0.8 eV on average (about 80%). These checks, and any counts of repeated searches, are from calculations in our DFT code, another code. The quickest 26 of 28 steps that were searched afresh in both codes had the same sort of outcome, though in one a search found only a part of the path. Their r²SCAN+rVV10 barriers and other energies differed by a mean 0.018 eV (under 2%), and by at most 0.05 eV but for two reaction energies (0.13 and 0.28 eV), whose searches probably found different products. The other 2 weren't compared. RPBE has no dispersion term, so can put a state that dispersion binds, as it does a large adsorbed molecule, far too high. The methods' agreement is therefore also counted without it. A value “on a cluster” is a hybrid's on the slab, corrected to the named method on a cluster that is cut from it, and so isn't independent of that hybrid's."]}, {"quantity": "the adsorption energy, in eV", "methods_and_checks": ["Plane-wave PAW DFT on slabs in VASP 6.6.1, with no zero-point terms. A learned potential proposed the structures, r²SCAN+rVV10 converged them, and any other method is a single point on those. Where 17 saddles from the same search were set against experiments, mostly for small molecules on silicon and metals, r²SCAN+rVV10's energy from the gas was off by 0.38 eV on average (70% of their mean size), and too low in 16. Against seven measured activation energies of eliminations from silanes, halodisilanes and germanes in the gas, r²SCAN+rVV10 with zero-point terms was off by 0.18 eV on average (8%), and missed our mark on the changes between like reactions (0.28 eV off, or about 100% of their mean size). On those molecules ωB97M-V (7%) and CCSD(T) (5%) met our marks. The highest step of one atom's removal didn't predict the measured activation energies of eight whole etches of Si and SiO₂, and missed our mark. Three of those, all by halogens or their atoms, had a stage for which no path to a stable product was found, and the other five were off by 0.8 eV on average (about 80%). These checks, and any counts of repeated searches, are from calculations in our DFT code, another code. The quickest 26 of 28 steps that were searched afresh in both codes had the same sort of outcome, though in one a search found only a part of the path. Their r²SCAN+rVV10 barriers and other energies differed by a mean 0.018 eV (under 2%), and by at most 0.05 eV but for two reaction energies (0.13 and 0.28 eV), whose searches probably found different products. The other 2 weren't compared. RPBE has no dispersion term, so can put a state that dispersion binds, as it does a large adsorbed molecule, far too high. The methods' agreement is therefore also counted without it. A value “on a cluster” is a hybrid's on the slab, corrected to the named method on a cluster that is cut from it, and so isn't independent of that hybrid's."], "members": [{"member": "to *Si (a back bond)", "note": "Its own record lists a doubt. Earlier steps pressed their atoms into a tight place, and the value includes the relief of any strain there.", "r²SCAN+rVV10": -0.27, "HSE06-D3(BJ)": -0.31, "rev-vdW-DF2": -0.28, "RPBE": 0.03, "ωB97M-V on a cluster": -0.25}, {"member": "to *SiH (a chain bond)", "note": "Earlier steps pressed their atoms into a tight place, and the value includes the relief of any strain there.", "r²SCAN+rVV10": -0.27, "HSE06-D3(BJ)": -0.31, "rev-vdW-DF2": -0.28, "RPBE": 0.03, "ωB97M-V on a cluster": -0.25}], "agreement": {"margin": 0.03, "all methods but RPBE and ωB97M-V on a cluster": {"on_each_member's_sign": {"agree": 2, "disagree": 0}, "on_each_pair's_order": {"agree": 0, "disagree": 0, "too_close_to_tell": 1}}, "all methods": {"on_each_member's_sign": {"agree": 0, "disagree": 0, "too_close_to_tell": 2}, "on_each_pair's_order": {"agree": 0, "disagree": 0, "too_close_to_tell": 1}}, "HSE06-D3(BJ) against r²SCAN+rVV10": {"on_each_member's_sign": {"agree": 2, "disagree": 0}, "on_each_pair's_order": {"agree": 0, "disagree": 0, "too_close_to_tell": 1}, "mean_difference": -0.04, "mean_absolute_difference_as_percent_of_the_mean_size": 14.8, "mean_absolute_difference_in_changes_between_members_as_percent_of_their_mean_size": null}, "rev-vdW-DF2 against r²SCAN+rVV10": {"on_each_member's_sign": {"agree": 2, "disagree": 0}, "on_each_pair's_order": {"agree": 0, "disagree": 0, "too_close_to_tell": 1}, "mean_difference": -0.01, "mean_absolute_difference_as_percent_of_the_mean_size": 3.7, "mean_absolute_difference_in_changes_between_members_as_percent_of_their_mean_size": null}, "RPBE against r²SCAN+rVV10": {"on_each_member's_sign": {"agree": 0, "disagree": 0, "too_close_to_tell": 2}, "on_each_pair's_order": {"agree": 0, "disagree": 0, "too_close_to_tell": 1}, "mean_difference": 0.3, "mean_absolute_difference_as_percent_of_the_mean_size": 111.1, "mean_absolute_difference_in_changes_between_members_as_percent_of_their_mean_size": null}, "ωB97M-V on a cluster against r²SCAN+rVV10": {"on_each_member's_sign": {"agree": 2, "disagree": 0}, "on_each_pair's_order": {"agree": 0, "disagree": 0, "too_close_to_tell": 1}, "mean_difference": 0.02, "mean_absolute_difference_as_percent_of_the_mean_size": 7.4, "mean_absolute_difference_in_changes_between_members_as_percent_of_their_mean_size": null}}}, {"quantity": "the reaction energy, in eV", "methods_and_checks": ["Plane-wave PAW DFT on slabs in VASP 6.6.1, with no zero-point terms. A learned potential proposed the structures, r²SCAN+rVV10 converged them, and any other method is a single point on those. Where 17 saddles from the same search were set against experiments, mostly for small molecules on silicon and metals, r²SCAN+rVV10's energy from the gas was off by 0.38 eV on average (70% of their mean size), and too low in 16. Against seven measured activation energies of eliminations from silanes, halodisilanes and germanes in the gas, r²SCAN+rVV10 with zero-point terms was off by 0.18 eV on average (8%), and missed our mark on the changes between like reactions (0.28 eV off, or about 100% of their mean size). On those molecules ωB97M-V (7%) and CCSD(T) (5%) met our marks. The highest step of one atom's removal didn't predict the measured activation energies of eight whole etches of Si and SiO₂, and missed our mark. Three of those, all by halogens or their atoms, had a stage for which no path to a stable product was found, and the other five were off by 0.8 eV on average (about 80%). These checks, and any counts of repeated searches, are from calculations in our DFT code, another code. The quickest 26 of 28 steps that were searched afresh in both codes had the same sort of outcome, though in one a search found only a part of the path. Their r²SCAN+rVV10 barriers and other energies differed by a mean 0.018 eV (under 2%), and by at most 0.05 eV but for two reaction energies (0.13 and 0.28 eV), whose searches probably found different products. The other 2 weren't compared. RPBE has no dispersion term, so can put a state that dispersion binds, as it does a large adsorbed molecule, far too high. The methods' agreement is therefore also counted without it. A value “on a cluster” is a hybrid's on the slab, corrected to the named method on a cluster that is cut from it, and so isn't independent of that hybrid's."], "members": [{"member": "to *Si (a back bond)", "note": "Its own record lists a doubt. Earlier steps pressed their atoms into a tight place, and the value includes the relief of any strain there.", "r²SCAN+rVV10": -2.18, "HSE06-D3(BJ)": -1.98, "rev-vdW-DF2": -2.02, "RPBE": -2.0, "ωB97M-V on a cluster": -2.18}, {"member": "to *SiH (a chain bond)", "note": "Earlier steps pressed their atoms into a tight place, and the value includes the relief of any strain there.", "r²SCAN+rVV10": 0.56, "HSE06-D3(BJ)": 0.54, "rev-vdW-DF2": 0.55, "RPBE": 1.14, "ωB97M-V on a cluster": 0.58}], "agreement": {"margin": 0.03, "all methods but RPBE and ωB97M-V on a cluster": {"on_each_member's_sign": {"agree": 2, "disagree": 0}, "on_each_pair's_order": {"agree": 1, "disagree": 0}}, "all methods": {"on_each_member's_sign": {"agree": 2, "disagree": 0}, "on_each_pair's_order": {"agree": 1, "disagree": 0}}, "HSE06-D3(BJ) against r²SCAN+rVV10": {"on_each_member's_sign": {"agree": 2, "disagree": 0}, "on_each_pair's_order": {"agree": 1, "disagree": 0}, "mean_difference": 0.09, "mean_absolute_difference_as_percent_of_the_mean_size": 8.0, "mean_absolute_difference_in_changes_between_members_as_percent_of_their_mean_size": 8.0}, "rev-vdW-DF2 against r²SCAN+rVV10": {"on_each_member's_sign": {"agree": 2, "disagree": 0}, "on_each_pair's_order": {"agree": 1, "disagree": 0}, "mean_difference": 0.075, "mean_absolute_difference_as_percent_of_the_mean_size": 6.2, "mean_absolute_difference_in_changes_between_members_as_percent_of_their_mean_size": 6.2}, "RPBE against r²SCAN+rVV10": {"on_each_member's_sign": {"agree": 2, "disagree": 0}, "on_each_pair's_order": {"agree": 1, "disagree": 0}, "mean_difference": 0.38, "mean_absolute_difference_as_percent_of_the_mean_size": 27.7, "mean_absolute_difference_in_changes_between_members_as_percent_of_their_mean_size": 14.6}, "ωB97M-V on a cluster against r²SCAN+rVV10": {"on_each_member's_sign": {"agree": 2, "disagree": 0}, "on_each_pair's_order": {"agree": 1, "disagree": 0}, "mean_difference": 0.01, "mean_absolute_difference_as_percent_of_the_mean_size": 0.7, "mean_absolute_difference_in_changes_between_members_as_percent_of_their_mean_size": 0.7}}}]}